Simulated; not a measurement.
{"material": "amorphous Ti₆₅Pb₁₉Nb₁₆ oxide", "family": "optical oxide films and glasses", "design": {"base": "Ti", "second": "Pb", "second_percent": 19, "third": "Nb", "third_percent": 16, "fourth": null, "fourth_percent": 0}, "nominal_atomic_percent": {"Nb": 5.54, "O": 65.4, "Pb": 6.57, "Ti": 22.49}, "method": "One cell of this glass, which learned potentials quenched from the melt and DFT then relaxed. One cell's values scatter about the glass's. Springs kept the hot anions from pairing. So fast a quench leaves more disorder than a real glass has, and the composition may really crystallise or unmix. VASP then calculated the cells in r²SCAN+rVV10 at one k-point, without spin. A cell counts as relaxed if no force is over 0.15 eV/Å. A learned potential proposes how the ions follow a strain or a field, and directions in which it slides are pinned. That can leave one cell's modulus a fifth too high. The moduli are Voigt's averages, an upper bound. Neighbours are counted within 1.32 times the cation's usual distance to its three nearest anions, and their means are over the cations. The mean bond length averages each kind of bond's median. The formation energy is from the elements' crystals and molecules, whose runs had their own cutoff and k-meshes, with no correction. The electrons' responses are plain r²SCAN's. The spectrum is of independent electrons on a finer mesh, with the empty bands raised by HSE06's shift. Tauc's line is fitted where α is 30,000 to 200,000 per cm, and no gap is given where it ends well below the cells' lowest transitions. The index is at 633 nm, from ε∞ in a finite field, with that spectrum's dispersion.", "check_against_measurements": {"summary": "Against measurements on dense films and bulk glasses of oxides and oxynitrides, this method's mean error, and its root-mean-square error in a change, were: density 1% low and 5% (45 cases); Young's modulus 18% low and 21% (29 cases); index 1% high and 3% (34 cases); dielectric constant κ 3% low and 37% (76 cases); Tauc gap 13% low and 23% (31 cases, and 1 with no value). Over amorphous materials of all sorts, they were 1% high and 2% for 50 bond lengths, and 1% high and 13% for 53 coordination numbers. No formation energy or thermal conductivity was compared.", "properties": {"density": {"bar": "met", "least_change_taken_as_resolved": "12%"}, "Young's modulus": {"bar": "missed, with an error in a change of 21% (23% among films), against a bar of 11% and 64% for predicting no change", "least_change_taken_as_resolved": "26%"}, "refractive index": {"bar": "missed, with an error in a change of 4.1% among films, against a bar of 3.5% and 19% for predicting no change", "least_change_taken_as_resolved": "7%"}, "dielectric constant κ": {"bar": "missed, with an error in a change of 37% (45% among films), against a bar of 15% and 90% for predicting no change", "least_change_taken_as_resolved": "57%"}, "Tauc gap": {"bar": "missed, with an error in a change of 23%, against a bar of 9% and 39% for predicting no change", "least_change_taken_as_resolved": "26%"}, "mean bond length": {"bar": "missed, with an error in a change of 2.7% among films, against a bar of 2% and 22% for predicting no change", "least_change_taken_as_resolved": "4%"}, "mean coordination number": {"bar": "missed, with an error in a change of 13% (15% among films), against a bar of 10% and 69% for predicting no change", "least_change_taken_as_resolved": "17%"}}}, "atoms_in_the_cell": {"Nb": 4, "O": 63, "Pb": 7, "Ti": 23}, "density_g_per_cm3": 5.073, "youngs_modulus_gpa": 82.845, "mean_coordination": 5.882, "mean_bond_length_angstrom": 2.117, "formation_energy_ev_per_atom": -2.964, "static_dielectric_constant": 33.955, "refractive_index": 2.358, "tauc_gap_ev": 3.848, "bulk_modulus_gpa": 68.985, "shear_modulus_gpa": 31.867, "electronic_dielectric_constant": 5.222, "hse06_gap_between_levels_at_gamma_ev": 3.661, "failures": [], "structure_from_the_learned_potential": {"cubic_cell_side_angstrom": 10.852, "positions_angstrom": {"Nb": [[1.868, 4.372, 1.342], [3.756, 1.075, 5.75], [8.338, 9.671, 1.317], [8.981, 1.458, 6.147]], "O": [[8.139, 0.163, 2.668], [8.758, 10.313, 5.87], [9.047, 2.325, 1.459], [3.048, 6.839, 4.31], [1.508, 8.913, 9.117], [8.914, 3.428, 6.521], [5.788, 6.287, 4.633], [8.967, 5.984, 4.936], [5.504, 8.256, 9.725], [4.966, 3.981, 3.828], [9.844, 2.223, 4.428], [6.932, 8.464, 1.295], [5.349, 0.247, 6.513], [7.765, 4.522, 0.635], [7.216, 6.109, 9.037], [7.007, 5.061, 6.427], [2.494, 3.283, 3.017], [2.168, 4.987, 10.413], [6.702, 3.354, 8.558], [10.099, 10.187, 8.392], [3.118, 7.882, 7.192], [0.785, 1.079, 2.805], [1.363, 2.634, 0.226], [9.475, 4.349, 8.92], [9.504, 9.388, 10.709], [10.724, 1.204, 6.698], [7.772, 9.368, 8.534], [5.324, 2.787, 6.291], [5.873, 7.655, 6.844], [7.485, 0.096, 0.024], [0.247, 7.523, 4.172], [3.618, 9.66, 0.014], [4.161, 1.279, 3.929], [1.882, 2.192, 5.397], [10.044, 1.022, 10.287], [1.556, 5.902, 2.348], [1.33, 6.225, 6.3], [9.704, 8.857, 2.429], [4.337, 7.298, 1.666], [10.666, 5.028, 0.354], [7.476, 1.607, 4.878], [7.983, 1.156, 7.896], [1.211, 10.786, 0.618], [8.327, 3.981, 3.336], [3.981, 4.025, 1.25], [8.368, 7.452, 7.086], [3.71, 1.365, 1.26], [2.63, 10.507, 5.838], [0.341, 4.436, 4.575], [1.614, 0.791, 8.812], [4.091, 5.377, 6.409], [9.339, 6.225, 2.21], [7.793, 8.098, 4.323], [3.285, 1.919, 7.433], [5.325, 1.132, 9.118], [6.29, 2.279, 2.366], [4.573, 8.724, 4.733], [0.191, 3.455, 2.18], [2.259, 9.363, 2.846], [1.182, 3.554, 8.222], [0.398, 6.51, 8.854], [0.08, 8.552, 6.676], [4.687, 9.734, 2.223]], "Pb": [[6.473, 10.192, 4.453], [0.313, 7.33, 0.816], [0.71, 10.044, 4.499], [3.36, 2.886, 9.808], [3.776, 9.855, 8.499], [6.789, 2.434, 0.049], [5.864, 5.476, 2.236]], "Ti": [[7.958, 2.029, 3.085], [0.105, 1.667, 1.078], [1.271, 7.585, 7.629], [1.321, 6.116, 4.543], [7.289, 6.802, 5.607], [5.104, 8.627, 0.694], [7.852, 4.625, 8.13], [4.202, 7.159, 5.92], [9.221, 9.098, 7.146], [0.647, 10.435, 9.684], [6.782, 7.758, 8.476], [0.327, 4.797, 9.375], [6.099, 1.68, 7.684], [3.706, 8.323, 3.223], [5.379, 4.456, 5.577], [0.951, 2.614, 3.837], [9.353, 7.387, 3.568], [1.434, 2.032, 7.347], [9.382, 4.18, 4.884], [2.978, 10.605, 1.429], [8.663, 0.013, 9.449], [9.229, 4.389, 1.532], [4.324, 2.663, 2.628]]}}, "structure_relaxed_by_dft": {"cubic_cell_side_angstrom": 10.877, "positions_angstrom": {"Nb": [[1.85, 4.393, 1.358], [3.752, 1.068, 5.759], [8.362, 9.688, 1.314], [9.014, 1.448, 6.145]], "O": [[8.173, 0.166, 2.658], [8.797, 10.33, 5.889], [9.056, 2.344, 1.446], [3.032, 6.885, 4.33], [1.504, 8.938, 9.141], [8.92, 3.426, 6.53], [5.787, 6.304, 4.649], [8.974, 5.994, 4.946], [5.529, 8.295, 9.745], [4.98, 3.991, 3.831], [9.883, 2.218, 4.456], [6.949, 8.479, 1.31], [5.357, 0.252, 6.523], [7.767, 4.548, 0.657], [7.241, 6.117, 9.027], [7.014, 5.064, 6.429], [2.487, 3.277, 3.018], [2.165, 4.996, 10.448], [6.745, 3.351, 8.574], [10.128, 10.205, 8.425], [3.122, 7.912, 7.214], [0.774, 1.084, 2.811], [1.364, 2.637, 0.239], [9.506, 4.369, 8.932], [9.545, 9.364, 10.75], [10.745, 1.211, 6.739], [7.815, 9.374, 8.564], [5.335, 2.799, 6.305], [5.878, 7.66, 6.865], [7.523, 0.083, 0.011], [0.237, 7.533, 4.193], [3.635, 9.677, 0.03], [4.143, 1.288, 3.935], [1.861, 2.186, 5.406], [10.075, 0.996, 10.327], [1.554, 5.913, 2.361], [1.314, 6.249, 6.32], [9.725, 8.874, 2.446], [4.353, 7.319, 1.675], [10.685, 5.031, 0.361], [7.503, 1.602, 4.875], [8.007, 1.139, 7.911], [1.24, 10.817, 0.614], [8.348, 3.971, 3.357], [3.983, 4.037, 1.263], [8.383, 7.476, 7.08], [3.745, 1.375, 1.259], [2.626, 10.526, 5.85], [0.334, 4.446, 4.59], [1.635, 0.798, 8.827], [4.091, 5.393, 6.412], [9.337, 6.23, 2.222], [7.802, 8.102, 4.328], [3.289, 1.946, 7.426], [5.342, 1.134, 9.12], [6.304, 2.284, 2.376], [4.593, 8.732, 4.742], [0.173, 3.46, 2.199], [2.268, 9.399, 2.849], [1.204, 3.564, 8.267], [0.412, 6.532, 8.898], [0.098, 8.584, 6.702], [4.711, 9.76, 2.236]], "Pb": [[6.478, 10.21, 4.44], [0.293, 7.418, 0.746], [0.696, 10.05, 4.499], [3.379, 2.912, 9.839], [3.8, 9.885, 8.531], [6.802, 2.434, 0.046], [5.909, 5.493, 2.238]], "Ti": [[7.968, 2.027, 3.078], [0.104, 1.672, 1.085], [1.287, 7.602, 7.654], [1.314, 6.131, 4.56], [7.297, 6.815, 5.616], [5.123, 8.653, 0.708], [7.882, 4.624, 8.126], [4.203, 7.178, 5.933], [9.253, 9.104, 7.168], [0.658, 10.47, 9.705], [6.791, 7.769, 8.496], [0.334, 4.81, 9.405], [6.118, 1.678, 7.684], [3.718, 8.348, 3.227], [5.384, 4.465, 5.584], [0.937, 2.625, 3.854], [9.366, 7.4, 3.571], [1.44, 2.041, 7.374], [9.396, 4.195, 4.901], [2.997, 10.639, 1.439], [8.68, 0.016, 9.444], [9.247, 4.411, 1.541], [4.318, 2.678, 2.63]]}}, "run_times": ["melt and quench on the learned potential PET-MAD-S 1.6 (with VASP's single points, to correct its pressure), 6 runs (97 to 104 atoms): 4,307 to 8,234 s each on 4 vCPUs (AMD EPYC, Intel Xeon).", "r²SCAN+rVV10 relaxation in VASP, 6 runs (97 to 104 atoms): 902 to 2,795 s each on 16 vCPUs (AMD EPYC, Intel Xeon).", "r²SCAN response to a field in VASP, 4 runs (97 to 104 atoms): 1,294 to 3,896 s each on 16 vCPUs (AMD EPYC, Intel Xeon).", "r²SCAN+rVV10 force constants in VASP, 4 runs (97 to 104 atoms): 753 to 1,498 s each on 16 vCPUs (AMD EPYC, Intel Xeon).", "r²SCAN+rVV10 elastic constants in VASP, 6 runs (97 to 104 atoms): 1,706 to 5,456 s each on 16 vCPUs (AMD EPYC, Intel Xeon).", "HSE06 levels in VASP, 4 runs (97 to 104 atoms): 238 to 662 s each on 16 vCPUs (AMD EPYC, Intel Xeon).", "r²SCAN optical spectrum in VASP, 4 runs (97 to 104 atoms): 665 to 2,178 s each on 16 vCPUs (AMD EPYC, Intel Xeon).", "r²SCAN response to a field in VASP (again, by damped steps, as the Born charges had missed their sum rule), 3 runs (97 to 104 atoms): 3,001 to 5,416 s each on 16 vCPUs (AMD EPYC, Intel Xeon)."]}